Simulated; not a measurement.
{"step": "SiHCl3* → SiCl3* + H*", "covered_by": "acac*, 3 in the cell, or 1.9 a nm²", "abbreviations": {"acac": "acetylacetonate, C5H7O2"}, "face": "NiSi(111)", "about": "Part of a network of reactions for the thermal atomic layer deposition of NiSi on itself. The slab was cut from the crystal at rev-vdW-DF2's lattice (a = 5.156, b = 3.364, c = 5.600 Å), and is 8.2 Å thick, with its lowest 57% of atoms held and Ni and Si outermost. In rev-vdW-DF2 it had the lowest surface energy, by only 1 to 3%, of 39 endings of 9 low-index faces that aren't polar, each in its smallest cell, at chemical potentials midway between those of the film's equilibria with its two neighbouring solids. In rev-vdW-DF2's tests of this slab with Cl, CO and an adatom, a finer k-mesh than the energies' moved an energy of adsorption by up to 0.01 eV (0.8%), a wider cell (where the site was the same) by 0.009 eV (0.7%), and more held layers by 0.03 eV (2.3%), where the percentages are of those energies' mean size.", "method": "Plane-wave PAW DFT in our DFT code. rev-vdW-DF2 made the structures and vibrations, from starts that learned potentials proposed, and r²SCAN+rVV10, optB88-vdW and RPBE are single points on those structures. optB88-vdW is close kin to rev-vdW-DF2, so their agreement shows little. RPBE has no dispersion, so it binds large fragments too weakly, to the slab and to each other. A star marks what is adsorbed. Energies are electronic, with no zero-point energy unless they say so. PET-MAD ran with D3 dispersion. The slab is Ni56Si64, with its lowest 68 atoms held, in a cell of 1.54 nm² by 27.5 Å, with a dipole correction. Its k-mesh is 2×2 shifted for structures and 3×3 shifted for energies, which are extrapolated from a Gaussian smearing of 0.2 eV. Each energy had a search for lower electronic states. rev-vdW-DF2's also tested for a magnet, and the other methods have spin only where it found one. In a bond or a structure the slab's atoms are marked (s) and the layer's (l), and z is from the slab's highest atom under the layer alone. Atoms count as bonded within 1.22 times the sum of their covalent radii plus 0.1 Å, and hollows of different stacking aren't told apart. Wavenumbers are with the slab held still, so by the reduced mass the stretch of a bond to one of its atoms is too low, by up to about half where that atom is much the lighter. The layer is held still too, so the stretch of a heavy atom's bond to one of its light atoms can be several times too low. The layer's copies are spectators, and whatever the equation names is added to them. Every structure has that same count, which stay whole on the slab but are arranged anew, and its energy is taken against the layer alone, as its own search arranged it, which needn't be the lowest way. What is added can squeeze the spectators into the rest of a small cell, which can cost more than on a wide face at this coverage. Only a metal atom that is added, bare or in a complex, may bond to spectators, and not if one of its ligands is their like. Any other bond to one counts as another species, and so as another step. Whether such a layer would form, or last at a process's temperature, isn't tested here. Each reactant and product is at its lowest found, in a cell of its own with the whole layer. But SiHCl3* was sought by landing the free molecule, so a lower form may lie behind a barrier. A path may pass through such a form, and the values still count from the given one.", "the_layer_alone_in_rev-vdW-DF2": {"copies_by_their_bonds": {"C to 1 Ni; C to 1 Si; O to 1 Si (×2)": 2, "C to 1 Si (×2); O to 1 Ni; O to 1 Si": 1}}, "search": "The learned potential PET-MAD began 18 scans and 40 guesses with the bonds half made, tried tops in 64 further arrangements of the spectators, and refined the lowest. DFT tried 3 of its lowest paths, and a lower one may exist. Moves between sites, of the spectators too, are taken to be faster than the step.", "known_errors": ["Against 15 barriers of small molecules on Ru, Rh, Ir and NiAl, derived from measurements (three are those of functionals that match molecular beams, one of them RPBE), the mean absolute error was 0.41 eV (46% of the mean size) in rev-vdW-DF2, 0.50 (55%) in r²SCAN+rVV10, 0.35 (39%) in optB88-vdW and 0.16 (18%) in RPBE. On average rev-vdW-DF2 put the 7 from the gas 0.56 eV (77%) too low, the 5 splittings on the surface 0.29 eV (31%) too low and the 3 recombinations 0.28 eV (22%) too high. In rev-vdW-DF2, 29 differences between them of over 0.2 eV (0.87 on average) were 58% off, and 86% had the right sign. So rev-vdW-DF2 missed our pass mark (0.2 eV and 25%, with differences under 50% off and 85% right in sign). RPBE met it. Trends between faces are barely tested. No measured case had a halogen, a precursor or a large ligand, or was on Mo or a silicide.", "That check is of clean faces. Among spectators only two values were checked, water's binding among O on Ru and CO's barrier to burning among O on Rh (with 0.44 of a layer, against the measured 0.5), and the mean absolute error was 0.18 eV (20% of the mean size) in rev-vdW-DF2, 0.33 (37%) in r²SCAN+rVV10, 0.18 (21%) in optB88-vdW and 0.27 (30%) in RPBE. These are too few for a pass.", "A lower arrangement may exist. A fragment that is no step's reactant has seldom had such a start.", "Of 161 random states and tops on covered faces, a search twice as long from another seed found one lower by over 0.1 eV for 29 (18%), by 1.12 eV at most, and only a higher one for 25. It found one for 1 of the 2 that had none.", "In 14 random cases with no spin in the narrower cells, VASP's r²SCAN+rVV10 gave the saddles' heights over their two ends within 0.008 eV of this program's on average (1.0% of their mean size), and 0.04 eV at worst."], "outcome": "The top is a saddle that was converged on DFT's forces, with a negative curvature along its mode. DFT relaxations from its two sides gave the structures before and after it. Those could stop at 0.05 eV/Å, so either may be a shelf and no true minimum.", "top_above_the_reactants_eV": {"covered": {"rev-vdW-DF2": 0.42, "r²SCAN+rVV10": 0.39, "optB88-vdW": 0.51, "RPBE": 0.9, "range": "0.51 eV, 92% of their mean size (0.12 eV without RPBE)"}, "clean": {"rev-vdW-DF2": 0.3, "r²SCAN+rVV10": 0.28, "optB88-vdW": 0.36, "RPBE": 0.51}}, "top_above_the_free_molecule_eV": {"covered": {"rev-vdW-DF2": -0.06, "r²SCAN+rVV10": -0.12, "optB88-vdW": -0.14, "RPBE": 1.23, "range": "1.37 eV, 354% of their mean size (0.08 eV without RPBE)", "signs": "differ, but only by RPBE's"}, "clean": {"rev-vdW-DF2": -0.11, "r²SCAN+rVV10": -0.15, "optB88-vdW": -0.13, "RPBE": 0.72}}, "rise_of_the_top_from_the_clean_face_eV": {"rev-vdW-DF2": 0.05, "r²SCAN+rVV10": 0.03, "optB88-vdW": 0.0, "RPBE": 0.5, "range": "0.50 eV, 345% of their mean size (0.05 eV without RPBE)", "signs": "too near zero to tell"}, "rates": {"about": "By transition-state theory, at kT/h over the highest in free energy of the top and the two sides, with no tunnelling, diffusion or count of equivalent paths. Where two fragments meet, a constant is per site, and is to be multiplied by both coverages. The adsorbate's atoms vibrate harmonically on a rigid slab, with imaginary modes and those under 50 cm⁻¹ raised to that, which understates the entropy of what is loosely bound. They leave out the layer's own vibrations and the entropy of its arrangements. The products apart have no energy here, so no rise to them is counted.", "°C": [200, 300, 400], "forward": {"rev-vdW-DF2_zero_point_change_to_the_top_eV": -0.04, "rev-vdW-DF2_prefactor_over_the_top_at_300_°C_per_s": "4.2e+11", "log10_rate_constant_per_s": {"rev-vdW-DF2": [7.5, 8.2, 8.8], "r²SCAN+rVV10": [7.9, 8.5, 9.0], "optB88-vdW": [6.6, 7.5, 8.1], "RPBE": [2.4, 4.0, 5.2], "range": [5.5, 4.5, 3.8], "range_without_RPBE": [1.3, 1.0, 0.9]}}, "from_the_gas": {"about": "Of an ideal gas that is trapped at every collision, and then either leaves or takes this step, on 15 sites a nm². It assumes a free way to where the path begins, which may be a ready hole in the layer, so the real chance may be orders of magnitude lower.", "collisions_per_site_and_s_at_10_Pa": [6900.0, 6300.0, 5800.0], "log10_chance_per_collision_if_the_way_in_is_free": {"rev-vdW-DF2": [-4.0, -3.9, -3.9], "r²SCAN+rVV10": [-3.4, -3.5, -3.5], "optB88-vdW": [-3.2, -3.3, -3.3], "RPBE": [-17.7, -15.3, -13.5], "range": [14.5, 12.0, 10.2], "range_without_RPBE": [0.8, 0.6, 0.6]}}}, "in_rev-vdW-DF2": {"apart": {"SiHCl3*": "it lies clear of the slab", "H*": "H to 1 Si"}, "along_the_path": {"before": {"eV_against_the_top_on_the_structures_mesh": -0.4, "parting_Si2–H3_Å": 1.48, "bonded": "it lies clear of the slab"}, "top": {"eV_against_the_top_on_the_structures_mesh": 0.0, "parting_Si2–H3_Å": 1.57, "bonded": "Si to 1 Ni; H to 1 Ni"}, "after": {"eV_against_the_top_on_the_structures_mesh": -0.53, "parting_Si2–H3_Å": 3.02, "bonded": "Si to 1 Ni and 1 Si; H to 1 Ni and 1 Si"}}, "at_the_top": {"bonds_to_the_slab_Å": {"Si2–Ni(s)": [2.82], "H3–Ni(s)": [1.66]}, "own_bonds_Å": {"Cl1–Si2": 2.06, "Si2–H3": 1.57, "Si2–Cl4": 2.08, "Si2–Cl5": 2.07}, "bader_charge_e": -0.13, "bader_charges_e": {"Cl1": -0.73, "Si2": 2.6, "H3": -0.55, "Cl4": -0.73, "Cl5": -0.72}, "work_function_eV": {"the_layer_alone": 3.85, "with_it": 4.0}, "wavenumbers_cm-1": "99i 33 57 69 95 113 154 183 213 402 508 531 549 1161 1537", "to_the_nearest_spectators_Å": ["Cl5–H(l) 2.97", "Cl5–O(l) 3.00", "Cl1–O(l) 3.36"], "structure_Å": "Cl1 0.00 0.00 3.45; Si2 1.75 0.69 2.61; H3 2.21 -0.42 1.59; Cl4 3.30 0.54 3.99; Cl5 1.49 2.73 2.48; Ni(s) 2.02 -0.24 -0.04; H(l) 4.38 3.37 2.59; O(l) 0.49 5.48 1.83; O(l) -2.57 -1.24 1.68"}}, "notes": ["Some of the clean face's values are from a cell of another width.", "In RPBE the reactant lies above the free molecule at this structure, so barriers and rates from that state mean little there."], "run_times": ["a search for a fragment's layers with the learned potential PET-MAD (190 atoms): 1,984 s on 16 vCPUs (AMD EPYC).", "anneals by molecular dynamics, and relaxations with a learned potential, and not DFT (162 atoms): 159 s on one shared H100.", "relaxations with a learned potential, and not DFT (162 atoms): 2 s on one shared H100.", "rev-vdW-DF2 relaxation of a slab in our DFT code, 4 runs (162 atoms): 160 to 664 s each on 16 vCPUs (AMD EPYC).", "rev-vdW-DF2 single point on a slab in our DFT code, with a search for lower electronic states, 3 runs (162 to 167 atoms): 80 to 921 s each on 16 vCPUs (AMD EPYC).", "a search for a fragment's poses with the learned potential PET-MAD (125 atoms): 744 s on 16 vCPUs (Intel Xeon).", "a search for a step's saddles with the learned potential PET-MAD, 2 runs (125 to 167 atoms): 2,127 to 3,901 s each on 16 vCPUs (Intel Xeon).", "a search for a fragment's poses among spectators with the learned potential PET-MAD (167 atoms): 830 s on 16 vCPUs (AMD EPYC).", "rev-vdW-DF2 search for a saddle and its ends in our DFT code, with the learned potential PET-MAD choosing the steps (167 atoms): 2,029 s on 16 vCPUs (AMD EPYC).", "r²SCAN+rVV10 single point on a slab in our DFT code, with a search for lower electronic states, 2 runs (162 to 167 atoms): 412 to 442 s each on 16 vCPUs (AMD EPYC, Intel Xeon).", "optB88-vdW single point on a slab in our DFT code, with a search for lower electronic states, 2 runs (162 to 167 atoms): 115 to 122 s each on 16 vCPUs (AMD EPYC).", "RPBE single point on a slab in our DFT code, with a search for lower electronic states, 2 runs (162 to 167 atoms): 87 to 115 s each on 16 vCPUs (AMD EPYC, Intel Xeon).", "rev-vdW-DF2 force constants of an adsorbate by finite differences in our DFT code (167 atoms): 996 s on 16 vCPUs (AMD EPYC)."]}